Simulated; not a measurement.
{"formula": "Y6IrSe3S2", "space_group": "C2/m", "property": "optical response and colour of a metal", "method": {"name": "r²SCAN", "program": "dft", "known_error": "In our tests on 21 metals, its reflectance near 633 nm missed the measured one by 4 percentage points in the median, but by 19 to 28 in copper, TiN and AuAl₂, and in an earlier test by 38 in VN."}, "notes": ["The spectrum is that of independent particles, without local fields or spin–orbit coupling. The free electrons' damping isn't calculated, but taken as 0.1 eV. The transitions between bands are smeared by 0.1 eV, and their lifetimes, which would smooth peaks and dips, are left out.", "A reflectance is a flat surface's at normal incidence, and the colour is that of its mirror reflection in daylight. They and ε are means over polarisations. The film is free-standing and has that mean ε, and the sunlight is AM1.5G. The sphere is far smaller than the wavelength, and a value for a range is a mean over photon energy. The dip is the lowest clear local minimum from 390 to 750 nm, and its place is only rough.", "The lowest plasmon is taken as the first energy at which ε₁ rises through zero with an ε₂ under 2, or under 5 if that zero is sharp. The strongest peak of energy loss can lie far higher. Over 8 eV ε₁ often grazes zero, so the plasmon can be many eV wide, and another zero could have counted. Its energy hasn't been tested against measurement."], "values": {"unscreened_plasma_energy_of_free_electrons_eV": 2.81, "least_unscreened_plasma_energy_over_polarisations_eV": 2.2, "polarisation_of_plasmon_and_onset": "in the direction in which the crystal conducts best", "lowest_plasmon_eV": 16.6, "interband_onset_eV": null, "reflectance_percent": {"450 nm": 22, "550 nm": 27, "633 nm": 33, "650 nm": 36}, "permittivity_at_633_nm": {"ε1": -0.28, "ε2": 5.2}, "dip_in_reflectance": {"wavelength_nm": 500, "reflectance_percent": 21}, "interband_ε2": {"0.5 eV": 59, "0.75 eV": 33, "1 eV": 23, "1.25 eV": 13, "1.5 eV": 6.9, "2 eV": 5.0, "3 eV": 5.1, "5 eV": 6.4}, "plasmonic_quality_−ε1/ε2_at_633_nm": 0.05, "colour_CIELAB": {"L*": 59, "a*": 6, "b*": 7, "C*": 9}, "sunlight_absorbed_by_an_opaque_piece_percent": 53, "daylight_through_a_10_nm_film_percent": 61, "width_of_hyperbolic_range_eV": 0.0, "absorption_of_a_small_sphere_in_water_um2_per_um3": {"400 to 700 nm": 23, "700 to 1350 nm": 14}, "mean_interband_ε2_from_800_to_2500_nm": 24}, "structure": {"cell": {"a": 17.768, "b": 3.979, "c": 8.154, "beta": 103.82}, "sites": [["Y", "4i", 0.1608, 0, 0.0907], ["Y", "4i", 0.1694, 0, 0.5712], ["Y", "4i", 0.4978, 0, 0.7706], ["Ir", "2a", 0, 0, 0], ["Se", "2c", 0, 0, 0.5], ["Se", "4i", 0.3293, 0, 0.1707], ["S", "4i", 0.3303, 0, 0.6623]], "relaxed_in": "r²SCAN", "starting_structure": "a calculated one from the Alexandria database"}, "ground_state": {"method": "r²SCAN", "program": "dft", "energy_above_hull_meV_per_atom": 18, "magnetic_order": "none"}, "notes_on_the_results": {"notes": ["The free electrons' plasma energy is 2.81 eV (3.4 along b, 2.7 at 5° from c and 2.2 nearly perpendicular to the bc plane). The plasmon is given for light polarised in the direction in which the crystal conducts best. That polarisation's ε₁ first rises through zero at 2.04 eV, but with an ε₂ of 4.3 that is too damped to count as a plasmon. With such a loss a zero counts only if its width is under a fifth of its energy, and this one's width is 0.80 eV. The lowest zero that is sharp, or has little loss, is the plasmon at 16.60 eV.", "Up to 8 eV, the mean ε₂ of the transitions between bands has a local peak of 9.1 at 5.6 eV. For light polarised in the direction in which the crystal conducts best, the ε₂ of the transitions between bands is already over 1 at 0.3 eV, the lowest energy that is looked at, so no onset is given. A clear window, in which it stays under 1 just above the plasmon, is looked for only where the plasmon lies under 5 eV.", "At 633 nm, by axis, ε is −0.89 + 4.6i along b, −0.60 + 5.2i nearly perpendicular to the ab plane and 0.64 + 5.9i at 8° from a. Depending on the polarisation, the reflectance runs from 32 to 35%, a contrast of 2 points by the unrounded values.", "Between 0.5 and 5 eV, a small sphere of it in water absorbs with its most prominent peak at 1.73 eV, where its cross-section for each volume is 31 μm² per μm³ and ε is −3.0 + 4.6i for the polarisation that absorbs most. The sphere's plasmon needs ε₁ near −3.5 and a small ε₂.", "From 6.70 eV to 7.73 eV, ε₁ is negative for one polarisation and positive for another, and that is the widest of several such stretches. But to count as hyperbolic it has to be larger in size than ε₂ in both, and no such range is 0.05 eV wide. Within that stretch it comes nearest at 7.28 eV, where ε is −0.91 + 6.3i along b and 0.63 + 5.7i nearly perpendicular to the bc plane."]}, "run_times": {"this_property": ["r²SCAN single point with independent-particle optics (12 atoms, 240 k-points, 120-point k-mesh for the optics, 187 bands, k·p interpolation between the k-points): 66 s on 16 vCPUs (AMD EPYC)."]}}